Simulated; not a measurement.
{"formula": "Ru2MnGa", "space_group": "Fm-3m", "property": "relaxed structure and ground state", "method": {"name": "PBE", "program": "VASP 6.6.1", "in_general": "The crystal is relaxed with density functional theory in VASP, a plane-wave PAW code, using PBE, a GGA functional, with spin. DFT starts from a learned potential's guess (PET-MAD or PET-OMat) where that lies near the starting structure, and from the starting structure too where the guess goes far. A few collinear magnetic orders are tried wherever a moment survives, and the relaxation keeps the starting symmetry unless such an order lowers it. All this is at 0 K, for perfectly ordered crystals, without zero-point energy, spin–orbit coupling, a Hubbard U or long-range dispersion forces. VASP gives the energies, forces and stresses, and our own optimiser moves the atoms and the cell, with the stress corrected for the finite cutoff."}, "values": {"volume_Å3_per_atom": 13.42, "density_g_per_cm3": 10.11, "formation_energy_eV_per_atom": -0.239, "band_gap_eV": 0.0, "magnetic_order": "antiferromagnetic", "net_spin_moment_μB_per_formula_unit": 0.0, "largest_atomic_spin_moment_μB": 2.55}, "structure": {"cell": {"a": 5.987}, "sites": [["Ru", "8c", 0.25, 0.25, 0.25], ["Mn", "4a", 0, 0, 0], ["Ga", "4b", 0.5, 0.5, 0.5]], "relaxed_in": "PBE", "starting_structure": "a calculated one from the Materials Cloud three-dimensional crystals database, as copied in the data set Massive Atomic Diversity", "before_relaxation": {"space_group": "Fm-3m", "cell": {"a": 5.913}, "sites": [["Ru", "8c", 0.25, 0.25, 0.25], ["Mn", "4a", 0, 0, 0], ["Ga", "4b", 0.5, 0.5, 0.5]]}}, "notes_on_the_results": {"notes": ["Relaxed Ru₂MnGa: space group Fm-3m, 4 atoms in the primitive cell, 13.42 Å³ per atom, 10.11 g/cm³", "Neighbours: Ru has 4 Ga at 2.59 Å, 4 Mn at 2.59 Å and 6 Ru at 2.99 Å. Mn has 8 Ru at 2.59 Å and 6 Ga at 2.99 Å. Ga has 8 Ru at 2.59 Å and 6 Mn at 2.99 Å.", "Formation energy: −0.239 eV per atom, from hcp Ru (space group P6_3/mmc), α-Mn (space group I-43m, taken as ferrimagnetic, unlike the real metal) and α-Ga (space group Cmce).", "Magnetism: antiferromagnetic, with no net moment. Spins are opposed in half of the Mn–Mn pairs at 4.23 Å and in all at 5.99 Å. The spins form alternating (111) layers, 3.5 Å apart. The moments within atomic spheres, whose radii are about 0.4 of each atom's shortest bond and so grow with it, are Ru ±0.03, Mn ±2.55 μB.", "This is the lowest state found from eight collinear starts. On the structure relaxed from parallel spins, rougher runs with fewer k-points give the states these energies in meV per Mn, by the share of Mn–Mn pairs that are opposed: this order (half at 4.24 Å and all at 5.99 Å), −36; 2/3 at 4.24 Å and 1/3 at 5.99 Å, −22; 2/3 at 4.24 Å and none at 5.99 Å, −17.9; parallel, 0. With each relaxed and with the full k-points, this state lies 36 meV per Mn below parallel spins. The list leaves out the state without moments, which lies at +945.", "Band gap (PBE): none, so it is a metal. The density of states at the Fermi level, averaged over about 0.1 eV, is 0.38 per eV per atom."]}, "run_times": {"this_calculation": ["VASP, PBE single point, 13 runs: from 8 s (4 atoms, 432 k-points, light settings) to 1.8 min (8 atoms, 500 k-points, spin-polarised) on 16 vCPUs, summing to 9.0 min.", "VASP, PBE single point (16 atoms, 128 k-points, spin-polarised, light settings): 2.4 min on 32 vCPUs (AMD EPYC).", "The learned potential PET-OMat, finite-difference Hessian to precondition DFT's relaxation, 3 runs: from 9 s (8 atoms) to 12 s (4 atoms) on 4 vCPUs (AMD EPYC), summing to 32 s.", "VASP, PBE relaxation, 3 runs (spin-polarised, 2 steps): from 41 s (4 atoms, 7×7×7 k-mesh) to 2.3 min (8 atoms, 500 k-points) on 16 vCPUs, summing to 3.8 min.", "VASP, PBE single point with band energies (8 atoms, 500 k-points, bands at 150 k-points, spin-polarised): 3.9 min on 16 vCPUs (Intel Xeon).", "Together these used 5.8 vCPU-hours."]}}